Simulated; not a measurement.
{"molecule": "NbF4(NEtMe)", "what": "The cross section and rate for the ionisation of (ethylmethylamido)tetrafluoroniobium by electrons, with its polarisability, in the gas", "formula": "C3H8F4NNb", "ligands": {"NEtMe": "ethylmethylamido"}, "about": "Each species is calculated as one molecule in vacuum, in its lowest form found. Molecules are chosen to fill series, and some have never been made.", "series": ["The ions of NbF4X, in the gas"], "method": {"structure": "The lowest form found of the neutral, a singlet, from starts that the learned potential OrbMol-v2 proposed. It was relaxed in ωB97X-D3(BJ), in PySCF.", "cross_section": "The binary-encounter-Bethe (BEB) model of Kim and Rudd (Phys. Rev. A 50, 3954), a formula with no fitted constant, on the binding and kinetic energies of Hartree–Fock orbitals from PySCF 2.15.1. Those are in def2-TZVP. The level with the largest share (99%) of the orbital that ωB97X-D3(BJ)'s ion lacks is moved to ωB97M-V's vertical ionisation energy, as is any that lies above that, and the others keep Hartree–Fock's energies, which are often too deep. The rates depend strongly on those levels, so they're rougher than the peak. It's the total over all the ions that a collision gives, but leaves out excitation followed by autoionisation. Orbitals of like energies are listed together. Atoms beyond Ne have that basis uncontracted, and SBKJC core potentials, after Huo and Kim (Chem. Phys. Lett. 319, 576). Ionisation from those cores is left out.", "on_G₀W₀'s_levels": "The same sum, on ωB97X-D3(BJ)'s orbitals in that basis, with their binding energies from PySCF's G₀W₀ (density-fitted, by analytic continuation), and with no level moved. Each estimates a band of the photoelectron spectrum, without spin–orbit coupling, though beyond about 20 eV a real band often breaks up into satellites. Levels that DFT puts deeper than 40 eV only keep DFT's energies, and are marked so. A level's make-up is Löwdin's, in the free atoms' orbitals.", "dipole_and_polarisability": "ωB97M-V without its VV10 term, in PySCF, with all electrons in x2c-TZVPPall and diffuse functions. The polarisability is the electronic part alone, from the dipole in small static fields."}, "checks_against_measurements": ["On 1 measured peak cross section of a transition metal's compound, BEB on Hartree–Fock's levels is off by 0.30 Å² (2.0%), but that is too few to judge. BEB on G₀W₀'s levels is off by 9.7%.", "The rates, and the cross sections away from the peak, aren't checked.", "On 23 measured first photoelectron bands of transition metals' compounds (mostly closed shells), G₀W₀ is off by a mean of 0.25 eV (2.6%) and at most 0.7 eV, which passes the limit of 5% that was set beforehand. Their deeper levels aren't checked.", "On 16 measured polarisabilities (of hydrides, halides, three metallocenes and OsO4), ωB97M-V is off by a mean of 0.31 Å³ (3.6%), which passes the limit of 6% that was set beforehand, as do its trends. It had no case like this one, so this counts as unchecked."], "vertical_ionisation_energy_eV": {"ωB97M-V": 9.94, "PBE0-D3(BJ)": 9.8, "r²SCAN-D4": 9.6, "B2GP-PLYP-D3(BJ)": 10.02}, "Hartree–Fock_orbitals_[binding_eV,kinetic_eV,electrons]": [[11.4, 45.1, 2, "moved to the ionisation energy"], [13.8, 37.8, 2], [14.5, 34.4, 2], [15.0, 32.2, 2], [15.8, 31.7, 2], [16.3, 35.1, 2], [16.3, 89.2, 2], [16.9, 83.8, 6], [17.1, 78.3, 2], [17.3, 56.8, 2], [17.4, 67.5, 2], [17.7, 76.7, 2], [17.9, 64.6, 2], [18.5, 70.7, 2], [18.8, 50.7, 4], [19.1, 62.8, 4], [19.7, 78.0, 2], [22.9, 38.3, 2], [25.7, 38.3, 2], [28.5, 37.5, 2], [33.7, 48.0, 2], [41.1, 106.1, 4], [42.4, 104.6, 4], [51.1, 47.7, 6], [80.2, 31.3, 2], [307.0, 435.9, 6], [424.8, 601.9, 2], [715.0, 1013.4, 8]], "BEB_cross_section_Å²": {"10 eV": 0.00561, "12 eV": 0.226, "15 eV": 0.629, "20 eV": 2.79, "30 eV": 7.95, "50 eV": 13.2, "70 eV": 15.2, "100 eV": 15.9, "200 eV": 13.9, "500 eV": 8.84, "1000 eV": 5.54}, "its_peak": {"eV": 99, "Å²": 15.9}, "BEB_rate_coefficient_for_Maxwellian_electrons_m³_per_s": {"kT = 2 eV": {"value": 1.3e-16, "with_the_methods'_highest_and_lowest_ionisation_energies": [1.3e-16, 1.6e-16]}, "kT = 3 eV": {"value": 1.3e-15, "with_the_methods'_highest_and_lowest_ionisation_energies": [1.3e-15, 1.4e-15]}, "kT = 5 eV": {"value": 1.1e-14, "with_the_methods'_highest_and_lowest_ionisation_energies": [1.1e-14, 1.1e-14]}, "kT = 10 eV": {"value": 7.6e-14, "with_the_methods'_highest_and_lowest_ionisation_energies": [7.6e-14, 7.8e-14]}}, "on_G₀W₀'s_levels": {"G₀W₀_levels_[binding_eV,kinetic_eV,electrons,make-up]": [[10.3, 49.0, 2, "56% N 2p"], [12.8, 42.0, 2, "34% C 2p, 30% H 1s"], [13.6, 36.4, 2, "45% C 2p, 34% H 1s"], [13.7, 92.0, 2, "99% F 2p"], [14.1, 35.1, 2, "54% C 2p, 30% H 1s"], [14.3, 85.5, 6, "95% F 2p"], [14.6, 77.6, 4, "84% F 2p"], [14.9, 51.0, 2, "41% C 2p, 37% F 2p"], [15.1, 51.6, 2, "40% F 2p, 34% C 2p"], [15.2, 59.9, 2, "53% F 2p, 22% C 2p"], [15.4, 71.7, 2, "75% F 2p"], [15.6, 60.5, 2, "52% F 2p, 23% C 2p"], [16.2, 75.0, 2, "79% F 2p"], [16.3, 50.2, 2, "35% F 2p, 26% C 2p"], [16.4, 64.3, 2, "65% F 2p"], [16.8, 78.6, 2, "78% F 2p"], [17.0, 34.3, 2, "44% C 2p, 22% N 2p"], [17.4, 30.9, 2, "47% C 2p, 20% N 2p"], [20.4, 39.2, 2, "31% H 1s, 25% C 2s"], [22.8, 39.3, 2, "37% C 2s, 29% H 1s"], [25.0, 38.6, 2, "53% C 2s, 25% H 1s"], [28.6, 48.5, 2, "42% N 2s, 27% C 2s"], [35.0, 109.2, 4, "92% F 2s"], [35.9, 105.9, 4, "86% F 2s"], [45.0, 46.2, 6, "92% Nb 4p", "DFT's"], [70.0, 31.2, 2, "97% Nb 4s", "DFT's"], [280.9, 435.5, 6, "99% C 1s", "DFT's"], [393.5, 601.4, 2, "100% N 1s", "DFT's"], [673.4, 1012.9, 8, "100% F 1s", "DFT's"]], "BEB_cross_section_Å²": {"12 eV": 0.165, "15 eV": 0.855, "20 eV": 4.39, "30 eV": 10.5, "50 eV": 16.3, "70 eV": 18.4, "100 eV": 18.9, "200 eV": 16.3, "500 eV": 10.2, "1000 eV": 6.38}, "its_peak": {"eV": 94, "Å²": 19.0}, "BEB_rate_coefficient_for_Maxwellian_electrons_m³_per_s": {"kT = 2 eV": 1.6e-16, "kT = 3 eV": 1.8e-15, "kT = 5 eV": 1.5e-14, "kT = 10 eV": 1e-13}, "agreement": "Its first level, at 10.28 eV, is 3% above ωB97M-V's vertical ionisation energy. Its peak is 19% above that on Hartree–Fock's levels, and its rate at kT = 3 eV is 37% above theirs."}, "in_ωB97M-V": {"dipole_moment_D": 4.85, "mean_polarisability_Å³": 13.1}, "atoms_in_ωB97X-D3(BJ)_Å": "Nb 0.000 0.000 0.000; F -0.915 -1.354 0.907; F -0.541 1.124 1.417; F 1.655 0.868 0.031; F 0.880 -1.339 -0.992; C -2.692 2.580 -0.925; C -2.489 1.077 -1.083; N -1.093 0.722 -1.372; C -0.600 0.987 -2.718; H -2.433 3.124 -1.845; H -2.069 2.963 -0.102; H -3.746 2.796 -0.691; H -3.118 0.667 -1.892; H -2.793 0.560 -0.158; H 0.440 0.643 -2.815; H -0.629 2.065 -2.945; H -1.212 0.444 -3.458", "run_times": ["ωB97X-D3(BJ) relaxations of a neutral species, with its vibrations, and its single points in four functionals and with spin–orbit coupling, and its ions at that structure, its Hartree–Fock orbitals and its dipole in small fields, in PySCF (17 atoms): 1,726 s on 8 vCPUs (AMD EPYC).", "ωB97X-D3(BJ) single points of a neutral and its cation, with the neutral's Hartree–Fock orbitals and G0W0 levels, in PySCF (17 atoms): 491 s on 8 vCPUs (AMD EPYC)."]}